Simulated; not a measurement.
{"formula": "CoIr2Ga3", "space_group": "P4/mmm", "property": "magnetocrystalline anisotropy and orbital moments", "method": {"name": "r²SCAN with spin–orbit coupling, in the projected form, by second variation, summed by tetrahedra", "program": "dft", "known_error": "On 20 ferromagnetic metals in our tests, given their measured structures and orders, it had the measured easy direction for 16 and the anisotropy constant within a factor of two for 10, but another order can reverse its sign. r²SCAN has no unique form for spins that can tilt. On 60 random magnets with small cells, in the DFT code but with smearing, older PAW data and coarser k-meshes, the spin–orbit part in its multicollinear form, which we trust less, differed from the projected form's by a median of 21%, and had the other sign for 6. In the projected form, second variation came within 10% of self-consistent runs for 56 of the 58 of those that had both."}, "notes": ["With so heavy an element, second variation can be a third off a self-consistent result.", "The anisotropy is for 0 K, and includes the dipolar energy. We haven't tested the orbital moments against measurements.", "The remaining notes are on the crystal's structure and ground state.", "r²SCAN puts the magnetic metals Cr, Fe and Co too low in energy beside many of their compounds, so one that has been made can seem unstable, most of all where that element is among its competing phases.", "r²SCAN can give a metal moments that are too large, or that the real one lacks, and can choose the wrong order."], "caution": "The crystal's structure or ground state is in some doubt; see the notes after the results.", "structure": {"cell": {"a": 2.966, "c": 8.985}, "sites": [["Co", "1a", 0, 0, 0], ["Ir", "2g", 0, 0, 0.3279], ["Ga", "1d", 0.5, 0.5, 0.5], ["Ga", "2h", 0.5, 0.5, 0.1511]], "relaxed_in": "r²SCAN", "starting_structure": "a calculated one from the Alexandria database"}, "values": {"anisotropy_constant_MJ_per_m3": 0.86, "anisotropy_energy_meV_per_magnetic_atom": 0.42, "easy_axis": "c", "direction_is_clear_of_the_k_point_error": true, "orbital_moments_μB": {"spins along c": {"Co": 0.031, "Ir": 0.008}, "spins along a": {"Co": 0.03, "Ir": 0.0}}}, "ground_state": {"method": "r²SCAN", "program": "dft", "energy_above_hull_meV_per_atom": 53, "magnetic_order": "antiferromagnetic", "kind_of_order_is_decided_in_this_method": false}, "notes_on_the_results": {"notes": ["In the calculated order, spins are parallel out to 8.90 Å, and opposed in all of the Co–Co pairs at 8.99 Å and in none at 9.38 Å. The real crystal's pattern can be another.", "Spin–orbit coupling is added to the collinear state by second variation. In r²SCAN the spin moments within atomic spheres are Co ±1.09 μB.", "The easy axis is c. Spins at right angles to it, along a, cost 0.42 meV per magnetic atom more, so K = 0.86 MJ/m³, to within about 0.04 from the k-points and how they are summed.", "In meV per magnetic atom, the energy along a less that along c is made of +0.44 from spin–orbit coupling in second variation with smearing, +0.00 from removing the smearing and −0.01 from the dipolar fields between the atoms (without a sample's shape). Half the change in each element's spin–orbit energy is Co +0.08, Ir +0.32, Ga +0.02. That splits what two elements cause together equally between them, and would add up to the first part if second order were exact.", "Orbital moments are means over a site's atoms, projected on orthogonalised (Löwdin) atomic orbitals, in second variation, and positive where parallel to the atom's spin.", "The dipolar part is summed over the spin density of the run without spin–orbit coupling. It leaves out each atom's field on itself, taking an atom to be all the points that lie nearest to it.", "In its projected form, r²SCAN sees the spin density only along the direction that is being tested, so a tilt of the spins away from that direction has no exchange field.", "The finest k-mesh has 13,689 points. The directions' energies are summed on it by tetrahedra, which have no smearing but converge more slowly with the k-mesh. The density, the spin and orbital moments and the elements' shares have a Gaussian smearing of 0.1 eV. The PAW data and the cutoff, of 627 eV, are the defaults of the DFT code.", "The remaining notes are on the crystal's structure and ground state.", "The magnetic order is undecided, since the lowest states are too close to rank with confidence."]}, "run_times": {"this_property": ["r²SCAN single point (12 atoms, 507 k-points, spin-polarised): 14 s on 8 vCPUs (Intel Xeon).", "NumPy and SciPy, dipolar sum over the spin density: 4 s on 8 vCPUs (Intel Xeon).", "r²SCAN single point with force-theorem magnetic anisotropy, continued from the converged state, 2 runs (12 atoms, 507 k-points, spin-polarised): 3.8 min (4,056-point k-mesh for the non-self-consistent bands) and 6.9 min (13,689-point k-mesh for the non-self-consistent bands) on 8 vCPUs (Intel Xeon).", "Together these used 88 vCPU-minutes."]}}